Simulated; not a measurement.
{"step": "COH* → OH* + C*", "face": "Mo₅Si₃(110)", "about": "Part of a network of reactions for the thermal atomic layer deposition of Mo5Si3 on itself. The slab was cut from the crystal at rev-vdW-DF2's lattice (a = 9.661, c = 4.905 Å), and is 6.8 Å thick, with its lowest 39% of atoms held and Si outermost. In rev-vdW-DF2 it had the lowest surface energy of 18 endings of 3 low-index faces that aren't polar, each in its smallest cell, at chemical potentials midway between those of the film's equilibria with its two neighbouring solids. In rev-vdW-DF2's tests of this slab with Cl, CO and an adatom, a finer k-mesh than the energies' moved an energy of adsorption by up to 0.01 eV (0.7%), a wider cell (where the site was the same) by 0.010 eV (0.5%), and more held layers by 0.11 eV (5.8%), where the percentages are of those energies' mean size.", "method": "Plane-wave PAW DFT in our DFT code. rev-vdW-DF2 made the structures and vibrations, from starts that learned potentials proposed, and r²SCAN+rVV10, optB88-vdW and RPBE are single points on those structures. optB88-vdW is close kin to rev-vdW-DF2, so their agreement shows little, and RPBE has no dispersion, so it binds large fragments too weakly. A star marks what is adsorbed. Each fragment is alone in its cell on a clean face, where a film that grows is crowded and rough. Energies are electronic, with no zero-point energy unless they say so. The slab is Mo30Si24, with its lowest 21 atoms held, in a cell of 1.01 nm² by 22.5 Å, with a dipole correction. Its k-mesh is 2×2 shifted for structures and 3×3 for energies, which are extrapolated from a Gaussian smearing of 0.2 eV. Each energy had a search for lower electronic states. rev-vdW-DF2's also tested for a magnet, and the other methods have spin only where it found one. Wavenumbers are with the slab held still, so by the reduced mass the stretch of a bond to one of its atoms is too low, by up to about half where that atom is much the lighter. Reactants and products are each at their lowest found, and apart, from runs that aren't among those timed here. Atoms count as bonded within 1.22 times the sum of their covalent radii plus 0.1 Å, and hollows of different stacking aren't told apart.", "search": "The learned potential PET-MAD began 18 scans and 40 guesses with the bonds half made, and refined the lowest, which it also tried at 24 other places. Another learned potential climbed from 32 copies of the lowest tops. DFT tried 1 of the lowest paths, and a lower one may exist. Moves between sites and conformers are taken to be faster than the step. One calculator jumped between all these structures, which is the likely cause of any warning on its trajectory's energy.", "known_errors": ["Against 15 barriers of small molecules on Ru, Rh, Ir and NiAl, derived from measurements (three are those of functionals that match molecular beams, one of them RPBE), the mean absolute error was 0.41 eV (46% of the mean size) in rev-vdW-DF2, 0.50 (55%) in r²SCAN+rVV10, 0.35 (39%) in optB88-vdW and 0.16 (18%) in RPBE. On average rev-vdW-DF2 put the 7 from the gas 0.56 eV (77%) too low, the 5 splittings on the surface 0.29 eV (31%) too low and the 3 recombinations 0.28 eV (22%) too high. In rev-vdW-DF2, 29 differences between them of over 0.2 eV (0.87 on average) were 58% off, and 86% had the right sign. So rev-vdW-DF2 missed our pass mark (0.2 eV and 25%, with differences under 50% off and 85% right in sign). RPBE met it. Trends between faces are barely tested. No measured case had a halogen, a precursor or a large ligand, or was on Mo or a silicide.", "A random 162 steps were searched again on PET-MAD alone, about three times as hard and from another seed. In rev-vdW-DF2 its top was over 0.1 eV lower (about 14% of a typical barrier) in 24, and that much higher in 11. Only 10 of the lower ones were converged saddles that lead to the products, and those were at most 0.5 eV lower.", "As a test of the program alone, VASP made r²SCAN+rVV10 single points on the same structures for 1099 steps of smaller fragments without spin. Its barriers differed from our DFT code's by a mean 0.004 eV (0.6% of their mean size), and by at most 0.03."], "outcome": "The top is a saddle that was converged on DFT's forces, with a negative curvature along its mode. DFT relaxations from its two sides gave the structures before and after it. Those could stop at 0.05 eV/Å, so either may be a shelf and no true minimum.", "top_above_the_reactants_eV": {"rev-vdW-DF2": 1.2, "r²SCAN+rVV10": 1.24, "optB88-vdW": 1.18, "RPBE": 1.4, "range": "0.22 eV, 18% of their mean size (0.06 eV without RPBE)"}, "reaction_energy_eV": {"rev-vdW-DF2": -0.27, "r²SCAN+rVV10": -0.37, "optB88-vdW": -0.33, "RPBE": -0.06, "range": "0.31 eV, 120% of their mean size (0.10 eV without RPBE)", "signs": "agree"}, "rates": {"about": "By transition-state theory, at kT/h over the highest in free energy of the top and the two sides, with no tunnelling, diffusion or count of equivalent paths. Where two fragments meet, a constant is per site, and is to be multiplied by both coverages. The adsorbate's atoms vibrate harmonically on a rigid slab, with imaginary modes and those under 50 cm⁻¹ raised to that, which understates the entropy of what is loosely bound.", "°C": [200, 300, 400], "forward": {"rev-vdW-DF2_zero_point_change_to_the_top_eV": -0.06, "rev-vdW-DF2_prefactor_over_the_top_at_300_°C_per_s": "2.2e+12", "log10_rate_constant_per_s": {"rev-vdW-DF2": [0.2, 2.3, 3.9], "r²SCAN+rVV10": [-0.2, 2.0, 3.6], "optB88-vdW": [0.4, 2.5, 4.0], "RPBE": [-2.0, 0.6, 2.3], "range": [2.4, 1.9, 1.7], "range_without_RPBE": [0.6, 0.5, 0.4]}}, "backward": {"rev-vdW-DF2_zero_point_change_to_the_top_eV": -0.03, "rev-vdW-DF2_prefactor_over_the_top_at_300_°C_per_s": "9.5e+12", "log10_rate_constant_per_s": {"rev-vdW-DF2": [-2.4, 0.3, 2.2], "r²SCAN+rVV10": [-3.9, -0.9, 1.2], "optB88-vdW": [-2.8, 0.0, 2.0], "RPBE": [-2.3, 0.4, 2.3], "range": [1.6, 1.3, 1.1], "range_without_RPBE": [1.5, 1.2, 1.0]}}}, "in_rev-vdW-DF2": {"apart": {"COH*": "C to 2 Mo", "C*": "C to 2 Mo and 1 Si", "OH*": "O to 2 Mo"}, "along_the_path": {"before": {"eV_against_the_top_on_the_structures_mesh": -1.17, "parting_C1–O2_Å": 1.32, "bonded": "C to 2 Mo"}, "top": {"eV_against_the_top_on_the_structures_mesh": 0.0, "parting_C1–O2_Å": 1.87, "bonded": "C to 2 Mo; O to 1 Si"}, "after": {"eV_against_the_top_on_the_structures_mesh": -0.93, "parting_C1–O2_Å": 3.16, "bonded": "C to 2 Mo and 1 Si; O to 1 Si"}}, "at_the_top": {"bonds_to_the_slab_Å": {"C1–Mo(s)": [1.95, 1.96], "O2–Si(s)": [1.8]}, "own_bonds_Å": {"O2–H3": 0.98}, "bader_charge_e": -1.31, "bader_charges_e": {"C1": -0.68, "O2": -1.19, "H3": 0.56}, "work_function_eV": {"clean": 4.92, "with_it": 4.85}, "d_band_centre_of_the_bonded_atoms_when_clean_eV": -0.32, "largest_move_of_a_slab_atom_Å": 0.25, "wavenumbers_cm-1": "343i 188 208 455 558 587 700 844 3527", "structure_Å": "C1 0.00 0.00 0.37; O2 -1.27 1.24 0.97; H3 -1.98 0.71 1.39; Mo(s) 1.29 0.74 -0.89; Mo(s) -0.65 -1.35 -0.88; Si(s) -1.64 1.54 -0.76"}}, "run_times": ["a search for a fragment's poses with the learned potential PET-MAD (57 atoms): 155 s on 16 vCPUs (Intel Xeon).", "a search for a step's saddles with the learned potential PET-MAD (57 atoms): 356 s on 16 vCPUs (AMD EPYC).", "rev-vdW-DF2 search for a saddle and its ends in our DFT code, with the learned potential PET-MAD choosing the steps (57 atoms): 744 s on 16 vCPUs (Intel Xeon).", "rev-vdW-DF2 relaxation of a slab in our DFT code (54 atoms): 20 s on 16 vCPUs (AMD EPYC).", "rev-vdW-DF2 single point on a slab in our DFT code, with a search for lower electronic states, 3 runs (54 to 57 atoms): 14 to 298 s each on 16 vCPUs (AMD EPYC, Intel Xeon).", "r²SCAN+rVV10 single point on a slab in our DFT code, with a search for lower electronic states, 2 runs (54 to 57 atoms): 82 to 105 s each on 16 vCPUs (AMD EPYC, Intel Xeon).", "optB88-vdW single point on a slab in our DFT code, with a search for lower electronic states, 2 runs (54 to 57 atoms): 19 to 68 s each on 16 vCPUs (AMD EPYC, Intel Xeon).", "RPBE single point on a slab in our DFT code, with a search for lower electronic states, 2 runs (54 to 57 atoms): 16 to 35 s each on 16 vCPUs (AMD EPYC, Intel Xeon).", "searches for saddles and their ends with a learned potential, and not DFT (57 atoms): 23 s on one shared H100.", "rev-vdW-DF2 force constants of an adsorbate by finite differences in our DFT code (57 atoms): 192 s on 16 vCPUs (AMD EPYC)."]}